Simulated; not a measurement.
{"formula": "MgNi3C", "space_group": "Pm-3m", "property": "phonon spectrum", "method": {"name": "harmonic phonons by finite displacements in r²SCAN", "program": "The DFT code for the forces and phonopy 4.13 for the interpolation, with our own scripts for the force constants and sums", "known_error": "In our tests on crystals that r²SCAN makes magnetic metals, the highest optical frequency at Γ, without any longitudinal shift, was typically 4% from the measured one and at worst 19% (12 crystals), but it gave a stable ferromagnet (hcp Co) a large imaginary mode in two programs."}, "notes": ["The force constants are from frozen waves at 6 distinct wavevectors, on a superlattice that is at least 13 Å across.", "The electrons are smeared by 0.15 eV, which weakens any anomaly that comes from the Fermi surface.", "The sums over the modes are given whether or not the crystal survives to each temperature, and leave out anharmonicity, thermal expansion, the electrons' part and the spins' part.", "The k-points can move a metal's low modes far: in our tests a denser mesh raised one by half in one metal, and made a large imaginary one real in another.", "The spectrum is that of this magnetic state, and weak moments that the real metal lacks could hide an instability.", "An instability that the Fermi surface causes between the calculated wavevectors could be missed, as could a weak one to a uniform strain.", "The Debye temperature is that of a Debye spectrum with the same mean frequency, and can lie far from the usual one, which rests on the sound waves.", "The dispersion's lines are in the reciprocal axes of the conventional cell, and run from Γ up to the wave that doubles the primitive cell. A point with * is interpolated, which is least sure for the lowest branches, and can make a real mode imaginary."], "caution": "The crystal's structure or ground state is in some doubt; see the notes after the results.", "values": {"has_imaginary_modes": false, "highest_frequency_cm-1": 685, "optical_frequencies_at_gamma_cm-1": [143, 143, 143, 177, 177, 177, 286, 286, 286, 573, 573, 573], "frequencies_at_zone_boundary_cm-1": {"X": [58, 58, 110, 115, 115, 119, 172, 172, 265, 275, 275, 278, 567, 567, 662], "R": [78, 78, 78, 119, 119, 119, 233, 233, 283, 283, 283, 360, 685, 685, 685], "M": [81, 81, 87, 87, 94, 132, 146, 226, 269, 277, 277, 318, 558, 676, 676]}, "dispersion_cm-1": {"(ζ, 0, 0)": {"ζ = 0": [0, 0, 0, 143, 143, 143, 177, 177, 177, 286, 286, 286, 573, 573, 573], "ζ = 1/8*": [27, 27, 67, 143, 143, 169, 169, 173, 173, 284, 284, 284, 572, 572, 587], "ζ = 1/4*": [50, 50, 99, 135, 135, 146, 168, 168, 222, 278, 280, 280, 570, 570, 618], "ζ = 3/8*": [60, 60, 114, 120, 120, 121, 170, 170, 257, 276, 276, 276, 568, 568, 649], "ζ = 1/2": [58, 58, 110, 115, 115, 119, 172, 172, 265, 275, 275, 278, 567, 567, 662]}, "(ζ, ζ, 0)": {"ζ = 0": [0, 0, 0, 143, 143, 143, 177, 177, 177, 286, 286, 286, 573, 573, 573], "ζ = 1/8*": [39, 51, 84, 144, 161, 163, 167, 167, 176, 280, 283, 285, 571, 584, 588], "ζ = 1/4": [71, 73, 101, 135, 140, 141, 143, 201, 245, 273, 276, 283, 566, 618, 625], "ζ = 3/8*": [82, 87, 88, 106, 112, 124, 144, 221, 271, 273, 279, 300, 561, 658, 662], "ζ = 1/2": [81, 81, 87, 87, 94, 132, 146, 226, 269, 277, 277, 318, 558, 676, 676]}, "(ζ, ζ, ζ)": {"ζ = 0": [0, 0, 0, 143, 143, 143, 177, 177, 177, 286, 286, 286, 573, 573, 573], "ζ = 1/8*": [55, 55, 99, 159, 159, 160, 164, 164, 181, 276, 284, 284, 583, 587, 587], "ζ = 1/4*": [59, 59, 120, 125, 132, 132, 203, 203, 263, 275, 280, 280, 619, 627, 627], "ζ = 3/8*": [67, 67, 97, 113, 120, 120, 226, 226, 277, 281, 281, 336, 666, 669, 669], "ζ = 1/2": [78, 78, 78, 119, 119, 119, 233, 233, 283, 283, 283, 360, 685, 685, 685]}}, "density_of_states": {"bin_width_cm-1": 40, "percent_of_modes": [0, 11, 16, 14, 7, 6, 17, 8, 1, 0, 0, 0, 0, 0, 7, 5, 7, 1]}, "mean_frequency_cm-1": 265, "mean_frequency_by_element_cm-1": {"Mg": 259, "Ni": 159, "C": 587}, "debye_temperature_of_the_mean_frequency_K": 508, "widest_gap_cm-1": 198, "branch_groups": [{"branches": 12, "range_cm-1": [0, 360], "kinetic_energy_percent": {"Ni": 73, "Mg": 25}}, {"branches": 3, "range_cm-1": [558, 685], "kinetic_energy_percent": {"C": 91}}], "zero_point_energy_meV_per_atom": 49.2, "vibrational_free_energy_meV_per_atom": {"50 K": 49, "100 K": 46, "200 K": 30, "298 K": 6, "600 K": -107, "1000 K": -315}, "vibrational_entropy_J_per_K_mol_atoms": {"50 K": 2.9, "100 K": 9.1, "200 K": 19.8, "298 K": 27.6, "600 K": 43.5, "1000 K": 55.8}, "isochoric_heat_capacity_J_per_K_mol_atoms": {"50 K": 5.8, "100 K": 12.3, "200 K": 18.4, "298 K": 21.1, "600 K": 23.8, "1000 K": 24.5}, "isochoric_specific_heat_at_298_K_J_per_g_K": 0.496, "mean_on_site_force_constant_N_per_m": {"Mg": 101, "Ni": 123, "C": 256}, "rms_displacement_along_one_axis_at_298_K_Å": {"Mg": 0.099, "Ni": 0.106, "C": 0.072}, "rms_displacement_along_one_axis_at_0_K_Å": {"Mg": 0.056, "Ni": 0.049, "C": 0.053}}, "measured": ["Measured: Debye temperature 287 K (cubic antiperovskite, ceramic, calorimetric, specific heat at 8 T).", "Measured: Debye temperature 287 K (cubic anti-perovskite).", "Measured: Debye temperature 284 K (calorimetric, T³ term of the low-temperature heat capacity)."], "structure": {"cell": {"a": 3.784}, "sites": [["Mg", "1a", 0, 0, 0], ["Ni", "3c", 0, 0.5, 0.5], ["C", "1b", 0.5, 0.5, 0.5]], "relaxed_in": "r²SCAN", "starting_structure": "a calculated one from the Materials Project"}, "ground_state": {"method": "r²SCAN", "program": "dft", "energy_above_hull_meV_per_atom": 53, "magnetic_order": "ferromagnetic", "kind_of_order_is_decided_in_this_method": false}, "notes_on_the_results": {"notes": ["The zone's boundary is listed only where a wave doubles the cell. The softest mode there has 92% of its kinetic energy on Ni, and moves the atoms mostly across the wavevector. Ni moves furthest.", "The forces are those of its calculated ferromagnetic order at 0 K.", "The remaining notes are on the crystal's structure and ground state.", "The magnetic order is undecided, since the lowest states are too close to rank with confidence. DFT often gives a metal weak moments that the real one lacks, so this one's may not be real."]}, "run_times": {"this_property": ["r²SCAN single point (5 atoms, 2,048 k-points, spin-polarised): 13 s on 4 vCPUs (AMD EPYC).", "r²SCAN single point, 15 runs (spin-polarised): from 35 s (5 atoms, 2,048 k-points) to 3.0 min (20 atoms, 512 k-points) on 16 vCPUs (AMD EPYC), summing to 24 min.", "phonopy, phonon spectrum and thermal properties from given force constants (5 atoms): 1 s on 4 vCPUs (AMD EPYC).", "phonopy, phonon density of states from given force constants (5 atoms): 2 s on 4 vCPUs (AMD EPYC).", "phonopy, phonon dispersion from given force constants (5 atoms): 1 s on 4 vCPUs (AMD EPYC).", "Together these used 6.3 vCPU-hours."]}}